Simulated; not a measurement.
{"formula": "MgNi2Pt9", "space_group": "P4/mmm", "property": "altermagnetism and spin splitting", "method": {"name": "r²SCAN", "program": "dft", "known_error": "Its classing of a given order agreed with a second analysis for all 137 antiferromagnets in our tests, so it is as sure as the calculated order and structure."}, "notes": ["The values leave out spin–orbit coupling.", "The remaining notes are on the crystal's structure and ground state.", "r²SCAN can give a metal moments that are too large, or that the real one lacks, and can choose the wrong order."], "structure": {"cell": {"a": 3.871, "c": 11.658}, "sites": [["Mg", "1a", 0, 0, 0], ["Ni", "2g", 0, 0, 0.3381], ["Pt", "1c", 0.5, 0.5, 0], ["Pt", "2e", 0, 0.5, 0.5], ["Pt", "2h", 0.5, 0.5, 0.3349], ["Pt", "4i", 0, 0.5, 0.1717]], "relaxed_in": "r²SCAN", "starting_structure": "a calculated one from the Alexandria database"}, "values": {"is_altermagnet": false, "largest_spin_moment_within_a_sphere_μB": 1.03}, "ground_state": {"method": "r²SCAN", "program": "dft", "energy_above_hull_meV_per_atom": 13, "magnetic_order": "antiferromagnetic"}, "notes_on_the_results": {"notes": ["In the calculated order, spins are opposed in all of the Ni–Ni pairs at 3.78 Å and in all at 3.87 Å. The real crystal's pattern can be another.", "It isn't an altermagnet, since a translation takes one spin's atoms to the other's, which makes the two spins' bands the same at every k-point. None of the orders that were searched is one."]}}